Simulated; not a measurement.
{"series": "Permittivity and gap: Ruddlesden–Popper Srₙ₊₁TiₙO₃ₙ₊₁, as a (001) film at −2% biaxial strain", "what_changes": "n", "about": "These values are gathered from the members' own records, and the series may have further members that aren't given here. A pair of members is compared in the methods that have both. The methods disagree on it if two put it in opposite orders, each by more than any stated margin, and it's otherwise too close to tell if one is within that margin. Signs are counted likewise. A percentage is null where the mean size is within the margin. Agreement between methods doesn't show that they're right.", "quantities": [{"quantity": "1000 over the static permittivity normal to the film", "methods_and_checks": [{"for": ["1", "2", "3", "4"], "about": "DFT in VASP at 0 K, in small ordered cells, from structures that the learned potential PET-MAD proposed. Each functional has its own relaxations. A ferroelectric cell's permittivity is that of one frozen domain. So a dopant or strain that makes it more polar can lower it here, and yet raise it at room temperature, by bringing the Curie point nearer. No such permittivity has a check against measurements. Of the checks against measurements that bear on such cells, r²SCAN+rVV10 passed 2 and missed 3, as the members' records say."}, {"for": ["∞, the perovskite"], "about": "DFT in VASP at 0 K, in small ordered cells, from structures that the learned potential PET-MAD proposed. Each functional has its own relaxations. A ferroelectric cell's permittivity is that of one frozen domain. So a dopant or strain that makes it more polar can lower it here, and yet raise it at room temperature, by bringing the Curie point nearer. No such permittivity has a check against measurements. Of the checks against measurements that bear on such cells, r²SCAN+rVV10 passed 2 and missed 3, as the members' records say. Undoped SrTiO₃ is slightly ferroelectric here in r²SCAN+rVV10 and PBEsol, but not in the LDA, so a change that undoes this can raise its permittivity. The real crystal isn't polar even when cold, because of its ions' quantum motion, which is left out here."}], "members": [{"member": "1", "r²SCAN+rVV10": 45.7, "PBEsol": 43.1, "LDA": 46.3}, {"member": "2", "r²SCAN+rVV10": 28.9, "PBEsol": 27.8, "LDA": 31.4}, {"member": "3", "r²SCAN+rVV10": 19.6, "PBEsol": 18.4, "LDA": 21.9}, {"member": "4", "r²SCAN+rVV10": 13.7, "PBEsol": 12.6, "LDA": 16.1}, {"member": "∞, the perovskite", "note": "By formal charges, its ions' shifts give a polarisation in µC/cm² of 15.7 in r²SCAN+rVV10, 16.3 in PBEsol and 11.5 in the LDA. Its own record lists a doubt.", "r²SCAN+rVV10": 17.6, "PBEsol": 18.5, "LDA": 10.8}], "agreement": {"margin": 0.5, "all methods": {"on_each_member's_sign": {"agree": 5, "disagree": 0}, "on_each_pair's_order": {"agree": 8, "disagree": 1, "too_close_to_tell": 1}}, "PBEsol against r²SCAN+rVV10": {"on_each_member's_sign": {"agree": 5, "disagree": 0}, "on_each_pair's_order": {"agree": 9, "disagree": 0, "too_close_to_tell": 1}, "mean_difference": -1.02, "mean_absolute_difference_as_percent_of_the_mean_size": 5.5, "mean_absolute_difference_in_changes_between_members_as_percent_of_their_mean_size": 9.4}, "LDA against r²SCAN+rVV10": {"on_each_member's_sign": {"agree": 5, "disagree": 0}, "on_each_pair's_order": {"agree": 9, "disagree": 1}, "mean_difference": 0.2, "mean_absolute_difference_as_percent_of_the_mean_size": 11.6, "mean_absolute_difference_in_changes_between_members_as_percent_of_their_mean_size": 27.1}}}, {"quantity": "1000 over the mean static permittivity", "methods_and_checks": [{"for": ["1", "2", "3", "4"], "about": "DFT in VASP at 0 K, in small ordered cells, from structures that the learned potential PET-MAD proposed. Each functional has its own relaxations. A ferroelectric cell's permittivity is that of one frozen domain. So a dopant or strain that makes it more polar can lower it here, and yet raise it at room temperature, by bringing the Curie point nearer. No such permittivity has a check against measurements. Of the checks against measurements that bear on such cells, r²SCAN+rVV10 passed 2 and missed 3, as the members' records say."}, {"for": ["∞, the perovskite"], "about": "DFT in VASP at 0 K, in small ordered cells, from structures that the learned potential PET-MAD proposed. Each functional has its own relaxations. A ferroelectric cell's permittivity is that of one frozen domain. So a dopant or strain that makes it more polar can lower it here, and yet raise it at room temperature, by bringing the Curie point nearer. No such permittivity has a check against measurements. Of the checks against measurements that bear on such cells, r²SCAN+rVV10 passed 2 and missed 3, as the members' records say. Undoped SrTiO₃ is slightly ferroelectric here in r²SCAN+rVV10 and PBEsol, but not in the LDA, so a change that undoes this can raise its permittivity. The real crystal isn't polar even when cold, because of its ions' quantum motion, which is left out here."}], "members": [{"member": "1", "r²SCAN+rVV10": 28.4, "PBEsol": 25.2, "LDA": 28.3}, {"member": "2", "r²SCAN+rVV10": 18.9, "PBEsol": 16.0, "LDA": 18.9}, {"member": "3", "r²SCAN+rVV10": 14.3, "PBEsol": 12.2, "LDA": 15.5}, {"member": "4", "r²SCAN+rVV10": 11.9, "PBEsol": 10.2, "LDA": 13.5}, {"member": "∞, the perovskite", "note": "By formal charges, its ions' shifts give a polarisation in µC/cm² of 15.7 in r²SCAN+rVV10, 16.3 in PBEsol and 11.5 in the LDA. Its own record lists a doubt.", "r²SCAN+rVV10": 11.3, "PBEsol": 9.7, "LDA": 10.5}], "agreement": {"margin": 0.4, "all methods": {"on_each_member's_sign": {"agree": 5, "disagree": 0}, "on_each_pair's_order": {"agree": 10, "disagree": 0}}, "PBEsol against r²SCAN+rVV10": {"on_each_member's_sign": {"agree": 5, "disagree": 0}, "on_each_pair's_order": {"agree": 10, "disagree": 0}, "mean_difference": -2.3, "mean_absolute_difference_as_percent_of_the_mean_size": 13.6, "mean_absolute_difference_in_changes_between_members_as_percent_of_their_mean_size": 10.7}, "LDA against r²SCAN+rVV10": {"on_each_member's_sign": {"agree": 5, "disagree": 0}, "on_each_pair's_order": {"agree": 10, "disagree": 0}, "mean_difference": 0.38, "mean_absolute_difference_as_percent_of_the_mean_size": 4.4, "mean_absolute_difference_in_changes_between_members_as_percent_of_their_mean_size": 14.8}}}, {"quantity": "the permittivity between fields of ±1 MV/cm normal to the film", "methods_and_checks": ["DFT in VASP at 0 K, in small ordered cells, from structures that the learned potential PET-MAD proposed. Each functional has its own relaxations. Of the checks against measurements that bear on such cells, r²SCAN+rVV10 passed none and missed 1, as the members' records say."], "members": [{"member": "1", "r²SCAN+rVV10": 21.8, "PBEsol": 23.2, "LDA": 21.5}, {"member": "2", "r²SCAN+rVV10": 34.6, "PBEsol": 36.0, "LDA": 31.8}, {"member": "3", "r²SCAN+rVV10": 50.7, "PBEsol": 53.9, "LDA": 45.5}, {"member": "4", "r²SCAN+rVV10": 71.2, "PBEsol": 76.9, "LDA": 61.3}, {"member": "∞, the perovskite", "note": "The field switches it in the LDA. Its own record lists a doubt.", "r²SCAN+rVV10": 63.7, "PBEsol": 58.7, "LDA": 271.0}], "agreement": {"margin": 1.8, "all methods": {"on_each_member's_sign": {"agree": 5, "disagree": 0}, "on_each_pair's_order": {"agree": 9, "disagree": 1}}, "PBEsol against r²SCAN+rVV10": {"on_each_member's_sign": {"agree": 5, "disagree": 0}, "on_each_pair's_order": {"agree": 10, "disagree": 0}, "mean_difference": 1.34, "mean_absolute_difference_as_percent_of_the_mean_size": 6.9, "mean_absolute_difference_in_changes_between_members_as_percent_of_their_mean_size": 18.1}, "LDA against r²SCAN+rVV10": {"on_each_member's_sign": {"agree": 5, "disagree": 0}, "on_each_pair's_order": {"agree": 9, "disagree": 1}, "mean_difference": 37.8, "mean_absolute_difference_as_percent_of_the_mean_size": 93.2, "mean_absolute_difference_in_changes_between_members_as_percent_of_their_mean_size": 343.5}}}, {"quantity": "the gap, in eV", "methods_and_checks": ["DFT in VASP at 0 K, in small ordered cells, from structures that the learned potential PET-MAD proposed. Each functional has its own relaxations, but for the hybrids and any G₀W₀, which are on the r²SCAN+rVV10 structures. Of the checks against measurements that bear on such cells, HSE06 passed 1 and missed none, as the members' records say."], "members": [{"member": "1", "r²SCAN+rVV10": 2.57, "PBEsol": 2.12, "LDA": 2.12, "HSE06": 3.69, "dielectric-dependent hybrid": 3.95}, {"member": "2", "r²SCAN+rVV10": 2.53, "PBEsol": 2.14, "LDA": 2.16, "HSE06": 3.65, "dielectric-dependent hybrid": 3.78}, {"member": "3", "r²SCAN+rVV10": 2.47, "PBEsol": 2.09, "LDA": 2.12, "HSE06": 3.6, "dielectric-dependent hybrid": 3.65}, {"member": "4", "r²SCAN+rVV10": 2.42, "PBEsol": 2.05, "LDA": 2.09, "HSE06": 3.57, "dielectric-dependent hybrid": 3.58}, {"member": "∞, the perovskite", "note": "Its own record lists a doubt.", "r²SCAN+rVV10": 2.56, "PBEsol": 2.18, "LDA": 2.22, "HSE06": 3.7, "dielectric-dependent hybrid": 3.66}], "agreement": {"margin": 0.02, "all methods": {"on_each_member's_sign": {"agree": 5, "disagree": 0}, "on_each_pair's_order": {"agree": 5, "disagree": 3, "too_close_to_tell": 2}}, "PBEsol against r²SCAN+rVV10": {"on_each_member's_sign": {"agree": 5, "disagree": 0}, "on_each_pair's_order": {"agree": 8, "disagree": 0, "too_close_to_tell": 2}, "mean_difference": -0.394, "mean_absolute_difference_as_percent_of_the_mean_size": 15.7, "mean_absolute_difference_in_changes_between_members_as_percent_of_their_mean_size": 43.6}, "LDA against r²SCAN+rVV10": {"on_each_member's_sign": {"agree": 5, "disagree": 0}, "on_each_pair's_order": {"agree": 7, "disagree": 1, "too_close_to_tell": 2}, "mean_difference": -0.368, "mean_absolute_difference_as_percent_of_the_mean_size": 14.7, "mean_absolute_difference_in_changes_between_members_as_percent_of_their_mean_size": 69.2}, "HSE06 against r²SCAN+rVV10": {"on_each_member's_sign": {"agree": 5, "disagree": 0}, "on_each_pair's_order": {"agree": 9, "disagree": 0, "too_close_to_tell": 1}, "mean_difference": 1.13, "mean_absolute_difference_as_percent_of_the_mean_size": 45.1, "mean_absolute_difference_in_changes_between_members_as_percent_of_their_mean_size": 20.5}, "dielectric-dependent hybrid against r²SCAN+rVV10": {"on_each_member's_sign": {"agree": 5, "disagree": 0}, "on_each_pair's_order": {"agree": 7, "disagree": 1, "too_close_to_tell": 2}, "mean_difference": 1.21, "mean_absolute_difference_as_percent_of_the_mean_size": 48.4, "mean_absolute_difference_in_changes_between_members_as_percent_of_their_mean_size": 166.7}}}]}